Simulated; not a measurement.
{"formula": "ZrO2", "crystal": "monoclinic ZrO2", "space_group": "P2_1/c", "property": "how much a point defect lowers the lattice thermal conductivity", "of": {"defect": "Mg on Zr's site", "site": "4e (0.2237, 0.0419, 0.2903)", "charge": -2, "unpaired_electrons": 0, "guest's_distance_from_that_site_in_r²SCAN_Å": 0.11, "masses_amu": {"Mg": 24.3, "Zr": 91.2}, "1e20_per_cm3_as_percent_of_the_atoms": 0.12}, "series": ["Defects on Zr's site in monoclinic ZrO2, at a charge of −2, as scatterers of heat", "Mg on Zr's site in monoclinic ZrO2, at each charge, as a scatterer of heat", "Mg on Zr's site in different crystals, at a charge of −2, as a scatterer of heat"], "method": {"programs": "VASP 6.6.1 for the forces, phono3py 4.13 for three-phonon scattering and the Boltzmann equation, FourPhonon 1.3 for four-phonon scattering, and our own scripts for the sum over the three lowest branches, isotope scattering (by Tamura's formula), relaxations, force constants and T-matrix", "steps": ["The defect's spin and starting structure were taken from a separate search of ours in VASP, among several structures. By that search's energies in r²SCAN, set against HSE06's band edges, this is its stable charge for Fermi levels from 1.26 to 5.21 eV above the valence-band top, in a gap of 5.21 eV.", "It was relaxed in r²SCAN in supercells of 72 and 144 sites, and from r²SCAN's structure in HSE06 and in PBEsol in 72, each at that method's own lattice constants, in a uniform background charge. Its distances and stretching constants are given for the large supercell in r²SCAN, and for the small one in the other two.", "In each of those, force constants were calculated for the guest and its first neighbours, and for any far-moved or spin-bearing atoms and their neighbours, by moves of ±0.02 Å, with symmetry used for equivalent atoms. In r²SCAN's small supercell that was done for the nearest 14 atoms, out to about the second neighbours, and every method takes the outer ones' part from there. In r²SCAN's large supercell it was also done for 4 atoms at the ends of the bonds beyond those that the strain weakens most, and every method takes their part from there. HSE06 and PBEsol take the change from the small supercell to the large one from r²SCAN. Further out, to about 9 Å, the change in the force constants comes from the defect's strain and the pure crystal's third-order constants.", "Each phonon's rate of scattering is the T-matrix's, which holds to all orders for one defect in an endless crystal (after Mingo and others, 2010). It's averaged over the defect's orientations, multiplied by the concentration, and added to the phonon's other rates. A rate that is given for a frequency is a weighted mean over the phonons within about 12% of it, each scaled to it as the fourth power (or within about 20% and as the square, for the pure crystal's). So near a sharp resonance it can be far from the rate at that very frequency. Mass and bonds interfere, so their separate parts don't add up to the whole. A resonance here is a frequency at which one scattering channel's phase shift rises through an odd multiple of π/2, where that channel scatters as strongly as it can. It may be sharp or very broad, and is counted only if the shift goes on by at least 0.1π before it falls back. The shifts are found with the crystal's spectrum smoothed over about 0.2% of its highest frequency, so a resonance that needs a sharper feature of that spectrum, such as a flat band's edge, isn't counted. In 200 tests on coarser grids of frequencies and wavevectors, 96% gave the same result within 3%. In the others the lowest resonance moved by up to 60%, or was found on only one grid.", "The pure crystal was relaxed in each method, at 0 K and with no thermal expansion. HSE06's was relaxed in r²SCAN with the hybrid's change in the forces and stress added, as found in a supercell of 72 atoms.", "Its harmonic force constants come from moving each atom by ±0.02 Å, in r²SCAN in a supercell of 144 atoms. HSE06's and PBEsol's are those, plus the method's own difference from r²SCAN in 72 atoms. Each supercell has one k-point, away from Γ, and a cutoff of 420 eV. The dipoles' long-range part has VASP's Born charges in PBEsol, and the electronic permittivity in r²SCAN from our DFT code. It's multiplied by 1.04 in HSE06 and 0.92 in PBEsol, as fitted to their distant force constants.", "Its third- and fourth-order constants were fitted to the forces in small, randomly shaken supercells, in r²SCAN and in PBEsol. HSE06 has no fit of its own. It takes r²SCAN's, with the third order multiplied by 1.03, the ratio of the two methods' cubic forces in one shaken supercell.", "The conductivity is the lattice's alone, with three-phonon, four-phonon and natural isotope scattering, and is a mean over directions unless one is named. Relaxation times were summed over a mesh of 2,197 wavevectors, except in the three lowest branches, which our own script summed over 6,000 distinct ones that crowd towards Γ. There the three- and four-phonon rates are interpolated, with the three-phonon ones near Γ calculated on meshes two and four times as fine. For longer waves than were calculated, both are taken to fall as the square of the frequency. What the full solution of the Boltzmann equation adds to the relaxation times' result was taken from a mesh of 125 wavevectors, and the tunnelling between branches was added."], "known_error": "This method missed our pass mark against measurements at 300 K. For 11 impurities that give few free carriers, r²SCAN's added thermal resistivity is typically off by a factor of 1.6, either way, where the mark was 1.5. The worst three are off by 2.5 to 3, and the conductivity itself typically by 22%. Of 21 pairs of their samples that differ clearly, 15 are in the right order. A twelfth impurity gave no result. No oxide is in that check. It's much worse for dopants that give free carriers. For five in Si, 3C-SiC and GaN, the measured added resistivity is typically four times r²SCAN's, and can be far more, probably because the carriers' own scattering is left out. So these values aren't those of a crystal with that many free carriers. The change in the force constants is cut off beyond the nearest atoms, in every method alike. Against r²SCAN's own forces for a frozen sound wave, on ten dopants, that put the bonds' part of the scattering off by about 10% in the middle of the acoustic band, and by a typical factor of 1.5 (2.7 at worst) at the lowest frequencies tested, either way. Against published calculations of 12 defects, r²SCAN's added resistivity is within 40% for nine. For three shallow dopants it's about two to four times smaller than theirs, which we haven't explained."}, "results": {"r²SCAN": {"mean_conductivity_at_300_K_without_free_carriers_W_per_m_K": {"pure": 10.9, "1e17 per cm³": 10.9, "1e18 per cm³": 10.8, "1e19 per cm³": 10.7, "1e20 per cm³": 9.47, "1e21 per cm³": 5.65}, "defects_per_cm3_that_lower_it_by": {"a tenth": 7.4e+19, "half": "over 1e21"}, "with_1e20_defects_per_cm3": {"fall_at_300_K_percent": 13, "added_thermal_resistivity_at_300_K_m_K_per_kW": 14, "conductivity_at_300_K_with_part_of_the_scattering_W_per_m_K": {"the change of mass alone": 10.5, "the change of the bonds alone": 8.92}, "other_conductivities_W_per_m_K": {"along a, at 300 K": {"pure": 10.6, "with_defects": 9.18}, "along b, at 300 K": {"pure": 12.6, "with_defects": 11.0}, "across a and b, at 300 K": {"pure": 9.39, "with_defects": 8.27}, "at 200 K": {"pure": 17.6, "with_defects": 13.9}, "at 400 K": {"pure": 8.03, "with_defects": 7.31}, "at 600 K": {"pure": 5.47, "with_defects": 5.18}, "with boundaries that limit free paths to 20 nm, at 300 K": {"pure": 5.2, "with_defects": 4.69}, "with boundaries that limit free paths to 100 nm, at 300 K": {"pure": 7.6, "with_defects": 6.61}, "with boundaries that limit free paths to 1000 nm, at 300 K": {"pure": 9.68, "with_defects": 8.35}}, "below_which_half_of_the_heat_is_carried_by_relaxation_times_at_300_K": {"frequency_THz": {"pure": 2.9}, "free_path_nm": {"pure": 27}}, "mean_scattering_rates_of_phonons_at_300_K_per_ns": {"1.5 THz": {"by_the_defects": 3.7, "by_their_mass_alone": 0.25, "by_their_bonds_alone": 4.1, "in_the_pure_crystal": 55}, "2 THz": {"by_the_defects": 12, "by_their_mass_alone": 0.75, "by_their_bonds_alone": 19, "in_the_pure_crystal": 85}, "3 THz": {"by_the_defects": 60, "by_their_mass_alone": 4.1, "by_their_bonds_alone": 100, "in_the_pure_crystal": 170}, "4 THz": {"by_the_defects": 75, "by_their_mass_alone": 12, "by_their_bonds_alone": 110, "in_the_pure_crystal": 270}, "6 THz": {"by_the_defects": 100, "by_their_mass_alone": 55, "by_their_bonds_alone": 100, "in_the_pure_crystal": 480}, "8 THz": {"by_the_defects": 97, "by_their_mass_alone": 53, "by_their_bonds_alone": 120, "in_the_pure_crystal": 680}}}, "lowest_resonance": {"frequency_THz": 5.6}, "the_guest's_neighbours": [{"to": "1 O", "distance_Å": 2.03, "stretching_constant_eV_per_Å2": 3.0}, {"to": "1 O", "distance_Å": 2.09, "stretching_constant_eV_per_Å2": 1.3}, {"to": "1 O", "distance_Å": 2.15, "stretching_constant_eV_per_Å2": 0.4}, {"to": "1 O", "distance_Å": 2.2, "stretching_constant_eV_per_Å2": -0.4}, {"to": "1 O", "distance_Å": 2.25, "stretching_constant_eV_per_Å2": -1.0}, {"to": "1 O", "distance_Å": 2.26, "stretching_constant_eV_per_Å2": -0.8}, {"to": "1 O", "distance_Å": 2.51, "stretching_constant_eV_per_Å2": -1.7}], "Zr's_neighbours_in_the_pure_crystal": [{"to": "1 O", "distance_Å": 2.06, "stretching_constant_eV_per_Å2": 6.4}, {"to": "1 O", "distance_Å": 2.07, "stretching_constant_eV_per_Å2": 5.7}, {"to": "1 O", "distance_Å": 2.15, "stretching_constant_eV_per_Å2": 3.5}, {"to": "2 O", "distance_Å": 2.17, "stretching_constant_eV_per_Å2": 3.2}, {"to": "1 O", "distance_Å": 2.26, "stretching_constant_eV_per_Å2": 1.2}, {"to": "1 O", "distance_Å": 2.26, "stretching_constant_eV_per_Å2": -0.1}], "principal_stiffnesses_against_moving_that_atom_alone_eV_per_Å2": {"Mg": [6.1, 7.2, 8.9], "Zr in the pure crystal": [21.6, 22.9, 23.0]}}, "HSE06": {"mean_conductivity_at_300_K_without_free_carriers_W_per_m_K": {"pure": 10.7, "1e17 per cm³": 10.7, "1e18 per cm³": 10.7, "1e19 per cm³": 10.5, "1e20 per cm³": 9.43, "1e21 per cm³": 5.74}, "defects_per_cm3_that_lower_it_by": {"a tenth": 8e+19, "half": "over 1e21"}, "with_1e20_defects_per_cm3": {"fall_at_300_K_percent": 12, "added_thermal_resistivity_at_300_K_m_K_per_kW": 13, "conductivity_at_300_K_with_part_of_the_scattering_W_per_m_K": {"the change of mass alone": 10.4, "the change of the bonds alone": 8.85}, "other_conductivities_W_per_m_K": {"along a, at 300 K": {"pure": 10.7, "with_defects": 9.36}, "along b, at 300 K": {"pure": 12.0, "with_defects": 10.5}, "across a and b, at 300 K": {"pure": 9.44, "with_defects": 8.41}, "at 200 K": {"pure": 17.5, "with_defects": 14.1}, "at 400 K": {"pure": 7.95, "with_defects": 7.28}, "at 600 K": {"pure": 5.42, "with_defects": 5.15}, "with boundaries that limit free paths to 20 nm, at 300 K": {"pure": 5.15, "with_defects": 4.67}, "with boundaries that limit free paths to 100 nm, at 300 K": {"pure": 7.5, "with_defects": 6.58}, "with boundaries that limit free paths to 1000 nm, at 300 K": {"pure": 9.53, "with_defects": 8.31}}, "below_which_half_of_the_heat_is_carried_by_relaxation_times_at_300_K": {"frequency_THz": {"pure": 2.9}, "free_path_nm": {"pure": 27}}, "mean_scattering_rates_of_phonons_at_300_K_per_ns": {"1.5 THz": {"by_the_defects": 3.2, "by_their_mass_alone": 0.23, "by_their_bonds_alone": 3.6, "in_the_pure_crystal": 54}, "2 THz": {"by_the_defects": 10, "by_their_mass_alone": 0.71, "by_their_bonds_alone": 16, "in_the_pure_crystal": 86}, "3 THz": {"by_the_defects": 56, "by_their_mass_alone": 3.9, "by_their_bonds_alone": 110, "in_the_pure_crystal": 170}, "4 THz": {"by_the_defects": 74, "by_their_mass_alone": 12, "by_their_bonds_alone": 110, "in_the_pure_crystal": 280}, "6 THz": {"by_the_defects": 99, "by_their_mass_alone": 56, "by_their_bonds_alone": 99, "in_the_pure_crystal": 490}, "8 THz": {"by_the_defects": 97, "by_their_mass_alone": 49, "by_their_bonds_alone": 120, "in_the_pure_crystal": 690}}}, "lowest_resonance": {"frequency_THz": 5.7}, "the_guest's_neighbours": [{"to": "1 O", "distance_Å": 2.02, "stretching_constant_eV_per_Å2": 2.9}, {"to": "1 O", "distance_Å": 2.09, "stretching_constant_eV_per_Å2": 1.2}, {"to": "1 O", "distance_Å": 2.14, "stretching_constant_eV_per_Å2": 0.6}, {"to": "1 O", "distance_Å": 2.2, "stretching_constant_eV_per_Å2": -0.4}, {"to": "1 O", "distance_Å": 2.25, "stretching_constant_eV_per_Å2": -0.9}, {"to": "1 O", "distance_Å": 2.27, "stretching_constant_eV_per_Å2": -1.3}, {"to": "1 O", "distance_Å": 2.52, "stretching_constant_eV_per_Å2": -1.8}], "Zr's_neighbours_in_the_pure_crystal": [{"to": "1 O", "distance_Å": 2.05, "stretching_constant_eV_per_Å2": 6.2}, {"to": "1 O", "distance_Å": 2.06, "stretching_constant_eV_per_Å2": 5.4}, {"to": "3 O", "distance_Å": 2.15, "stretching_constant_eV_per_Å2": 3.3}, {"to": "1 O", "distance_Å": 2.25, "stretching_constant_eV_per_Å2": 1.0}, {"to": "1 O", "distance_Å": 2.26, "stretching_constant_eV_per_Å2": -0.5}], "principal_stiffnesses_against_moving_that_atom_alone_eV_per_Å2": {"Mg": [6.1, 7.2, 8.9], "Zr in the pure crystal": [22.1, 23.4, 23.7]}}, "PBEsol": {"mean_conductivity_at_300_K_without_free_carriers_W_per_m_K": {"pure": 10.8, "1e17 per cm³": 10.8, "1e18 per cm³": 10.8, "1e19 per cm³": 10.7, "1e20 per cm³": 9.48, "1e21 per cm³": 5.69}, "defects_per_cm3_that_lower_it_by": {"a tenth": 7.5e+19, "half": "over 1e21"}, "with_1e20_defects_per_cm3": {"fall_at_300_K_percent": 13, "added_thermal_resistivity_at_300_K_m_K_per_kW": 13, "conductivity_at_300_K_with_part_of_the_scattering_W_per_m_K": {"the change of mass alone": 10.5, "the change of the bonds alone": 8.96}, "other_conductivities_W_per_m_K": {"along a, at 300 K": {"pure": 10.4, "with_defects": 9.09}, "along b, at 300 K": {"pure": 12.8, "with_defects": 11.1}, "across a and b, at 300 K": {"pure": 9.34, "with_defects": 8.23}, "at 200 K": {"pure": 17.9, "with_defects": 14.2}, "at 400 K": {"pure": 7.98, "with_defects": 7.28}, "at 600 K": {"pure": 5.42, "with_defects": 5.14}, "with boundaries that limit free paths to 20 nm, at 300 K": {"pure": 5.16, "with_defects": 4.66}, "with boundaries that limit free paths to 100 nm, at 300 K": {"pure": 7.55, "with_defects": 6.58}, "with boundaries that limit free paths to 1000 nm, at 300 K": {"pure": 9.64, "with_defects": 8.34}}, "below_which_half_of_the_heat_is_carried_by_relaxation_times_at_300_K": {"frequency_THz": {"pure": 2.8}, "free_path_nm": {"pure": 28}}, "mean_scattering_rates_of_phonons_at_300_K_per_ns": {"1.5 THz": {"by_the_defects": 3.7, "by_their_mass_alone": 0.26, "by_their_bonds_alone": 4.1, "in_the_pure_crystal": 55}, "2 THz": {"by_the_defects": 12, "by_their_mass_alone": 0.78, "by_their_bonds_alone": 17, "in_the_pure_crystal": 86}, "3 THz": {"by_the_defects": 57, "by_their_mass_alone": 4.4, "by_their_bonds_alone": 100, "in_the_pure_crystal": 170}, "4 THz": {"by_the_defects": 73, "by_their_mass_alone": 12, "by_their_bonds_alone": 100, "in_the_pure_crystal": 270}, "6 THz": {"by_the_defects": 96, "by_their_mass_alone": 52, "by_their_bonds_alone": 100, "in_the_pure_crystal": 480}, "8 THz": {"by_the_defects": 95, "by_their_mass_alone": 55, "by_their_bonds_alone": 120, "in_the_pure_crystal": 710}}}, "lowest_resonance": {"frequency_THz": 5.6}, "the_guest's_neighbours": [{"to": "1 O", "distance_Å": 2.03, "stretching_constant_eV_per_Å2": 3.0}, {"to": "1 O", "distance_Å": 2.09, "stretching_constant_eV_per_Å2": 1.4}, {"to": "1 O", "distance_Å": 2.15, "stretching_constant_eV_per_Å2": 0.6}, {"to": "1 O", "distance_Å": 2.19, "stretching_constant_eV_per_Å2": -0.1}, {"to": "1 O", "distance_Å": 2.25, "stretching_constant_eV_per_Å2": -0.6}, {"to": "1 O", "distance_Å": 2.25, "stretching_constant_eV_per_Å2": -0.9}, {"to": "1 O", "distance_Å": 2.46, "stretching_constant_eV_per_Å2": -1.5}], "Zr's_neighbours_in_the_pure_crystal": [{"to": "1 O", "distance_Å": 2.05, "stretching_constant_eV_per_Å2": 6.1}, {"to": "1 O", "distance_Å": 2.06, "stretching_constant_eV_per_Å2": 5.7}, {"to": "1 O", "distance_Å": 2.15, "stretching_constant_eV_per_Å2": 3.6}, {"to": "1 O", "distance_Å": 2.15, "stretching_constant_eV_per_Å2": 3.3}, {"to": "1 O", "distance_Å": 2.17, "stretching_constant_eV_per_Å2": 3.3}, {"to": "1 O", "distance_Å": 2.23, "stretching_constant_eV_per_Å2": 1.7}, {"to": "1 O", "distance_Å": 2.25, "stretching_constant_eV_per_Å2": 0.0}], "principal_stiffnesses_against_moving_that_atom_alone_eV_per_Å2": {"Mg": [5.9, 7.1, 8.6], "Zr in the pure crystal": [21.0, 22.5, 22.7]}}}, "agreement": "At 300 K, 1e20 of these defects per cm³ lower the mean conductivity by 13% in r²SCAN, 12% in HSE06 and 13% in PBEsol. So the methods agree closely on the added resistivity, whose largest value is 1.07 times the smallest. Beside that of the Zr that it replaces, the guest's mean stiffness is 67% lower in r²SCAN, 68% lower in HSE06 and 67% lower in PBEsol. In every method the change of the bonds alone scatters more than that of mass. The lowest resonance is at 5.6 THz in r²SCAN, 5.7 THz in HSE06 and 5.6 THz in PBEsol.", "structure": {"host": {"cell_in_Å": {"r²SCAN": {"a": 5.153, "b": 5.229, "c": 5.327, "β": 99.356}, "HSE06": {"a": 5.146, "b": 5.204, "c": 5.318, "β": 99.431}, "PBEsol": {"a": 5.128, "b": 5.215, "c": 5.293, "β": 99.557}}, "sites_in_r²SCAN": [["Zr", "4e", 0.2237, 0.0419, 0.2903], ["O", "4e", 0.0506, 0.7425, 0.5215], ["O", "4e", 0.4302, 0.1654, 0.6567]], "starting_structure": "a measured one from the Crystallography Open Database"}, "the_guest's_place_in_r²SCAN_as_fractions_of_the_cell": [0.238, 0.03, 0.304], "nearby_atoms_in_r²SCAN_in_Å_from_the_guest_with_x_along_a_and_y_in_the_plane_of_a_and_b": [["Mg", 0.0, 0.0, 0.0], ["O", 1.72, -1.04, 0.22], ["O", 1.09, 1.6, -0.79], ["O", 0.7, 0.71, 1.91], ["O", -0.74, -1.42, -1.51], ["O", -1.17, -1.54, 1.15], ["O", -1.67, 1.19, 0.94], ["O", -1.3, 1.18, -1.79], ["Zr", 2.39, -0.38, 2.1], ["Zr", -0.48, 2.2, 2.52], ["Zr", -2.25, -2.51, -0.5], ["Zr", -2.68, -0.36, 2.1], ["Zr", 0.36, 2.19, -2.66], ["Zr", -2.25, 2.61, -0.49]]}, "notes": {"on all the methods": ["These values are for this defect alone, spread at random, with no clusters or precipitates. The higher concentrations may be far more than the crystal can dissolve.", "A charged defect comes with free carriers or with other defects that balance its charge, and their own scattering is left out, as is any heat that carriers conduct. For a shallow dopant, the free carriers can scatter more than the dopant does.", "The charge's pull on the ions is included only within the supercell. In 16 tests in r²SCAN, carrying it on to 11 Å by Coulomb's law typically raised the added resistivity by about 10% (from −4 to +21%), so it's probably a little low here, unless other charges screen that pull. The rates at the lowest frequencies typically rose by half, and at most nearly threefold, while some others fell. In 56 more tests it moved the lowest resonance by over 10% in about a tenth, and at most by a factor of two.", "Spin–orbit coupling is left out.", "In r²SCAN, the added resistivity at 1e20 per cm³ changes by 1.2% without the finest mesh of wavevectors, by relaxation times, and by 0.42% if the second neighbours' own force constants come from the strain alone.", "One of the pure crystal's shear moduli can be found from its long waves in two ways, which elasticity requires to agree. As speeds of sound, they differ by 9% in r²SCAN, probably from errors in the supercell's most distant force constants. ", "The fit of r²SCAN's third-order constants leaves 11% of the cubic forces unexplained, against 3 to 6% in most of our crystals, so the pure crystal's scattering is less sure.", "The pure crystal's own force constants and scattering rates were calculated once beforehand, in 842 core-hours, which the runs below leave out.", "VASP prints its BRMIX warning once in a charged cell's first, rough run, since that starts from neutral atoms' density. That one is harmless."]}, "run_times": ["r²SCAN relaxation in VASP (72 atoms): 764 s on 16 vCPUs (AMD EPYC).", "r²SCAN force constants in VASP, 3 runs (72 atoms): 1,725 to 1,796 s each on 16 vCPUs (AMD EPYC).", "the change in the force constants, and the supercell's stability, 5 runs: 1 to 2 s each on 4 vCPUs (AMD EPYC, Intel Xeon).", "r²SCAN relaxation in VASP (144 atoms): 1,977 s on 32 vCPUs (AMD EPYC).", "r²SCAN force constants in VASP, 12 runs (144 atoms): 990 to 2,552 s each on 32 vCPUs (AMD EPYC, Intel Xeon).", "the T-matrix, and the Boltzmann equation in phono3py, 3 runs: 129 to 214 s each on 16 vCPUs (AMD EPYC).", "the scattering's phase shifts, for any resonances, 3 runs: 55 to 94 s each on 16 vCPUs (AMD EPYC).", "HSE06 relaxation in VASP (72 atoms): 1,177 s on 32 vCPUs (AMD EPYC).", "HSE06 force constants in VASP, 4 runs (72 atoms): 2,364 to 3,991 s each on 32 vCPUs (AMD EPYC, Intel Xeon).", "PBEsol relaxation in VASP (72 atoms): 182 s on 16 vCPUs (AMD EPYC).", "PBEsol force constants in VASP (72 atoms): 1,461 s on 16 vCPUs (AMD EPYC)."]}